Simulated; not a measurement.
{"material": "amorphous SiO₂/largely crystalline HfO₂ with an oxide layer of 50% Y and 50% Zr", "family": "dipole layers between amorphous silica and largely crystalline hafnia", "design": {"dopant": "Y", "codopant": "Zr", "share": 50}, "added_cations_1e14_per_cm2": {"Y": 3.63, "Zr": 3.63}, "method": "Learned potentials made this structure. NEP89 quenched the two films, and PET-MAD relaxed them, and then, with every mass set to 25 u, melted the middle of the stack at 5000 K, held it at 3200 K for 4.5 ps, cooled it to 1400 K in 9 ps and then to 100 K, and relaxed it. r²SCAN at 500 eV (PAW, Γ point, dipole correction) then relaxed it for up to 12 steps, towards 0.12 eV/Å. Atoms tagged 0 stayed where the potentials put them, and those tagged 2 moved as one body. The undoped stacks' and crystalline oxides' values were calculated beforehand in the DFT code, with the same PAW files. A threshold shift is the vacuum step of a blank, which is the same stack with a layer of HfO₂, less this stack's.", "check_against_measurements": "This method missed its check: for six elements, differences between mean shifts were 0.32 V off, where 0.25 was allowed and predicting no change gives 0.44. That supports a large change's direction, and not its size. The other quantities are unchecked. Measured with Y alone, in other stacks: −0.14 V for 0.1 nm of its oxide, and −0.22 V for 0.7 nm (Zheng et al., IEEE Transactions on Electron Devices, 2022). No measured shift was compared for Zr.", "limits": "There is no silicon channel, gate metal or fixed charge, and the layer was put at the interface by hand. The potentials have no explicit long-range electrostatics. PET-MAD's energies favour large dipoles more than r²SCAN's do, so it probably exaggerates differences between layers. The slab's free faces can set its gap. The melt's height is fixed by an assumed volume for each oxide, which the added thickness mostly repeats.", "note": "This is one small glass. Its step scatters from glass to glass by 0.6 to 1.2 V, depending on the layer, so only the mean of many is a prediction. A state's shares are as the DFT code divides it among the atoms, and another division would give other shares.", "zero_of_the_shifts": "The blank only adds HfO₂ to HfO₂, which should shift nothing, yet its vacuum step lies 0.26 ± 0.05 V from that of the stack with no layer, for an unknown cause. So the zero of these shifts is unsure by about that much, and those from the blank were mostly more negative than the measured ones.", "threshold_shift_of_all_cells_V": {"mean": -0.286, "standard_error": 0.068, "cells": 128, "mean_from_the_stack_with_no_layer": -0.021}, "r2SCAN": {"vacuum_step_hafnia_less_silica_eV": -1.651, "slab_gap_eV": 4.199, "highest_filled_state_shares": {"O": 0.96, "Si": 0.0, "Hf": 0.03, "Zr": 0.0, "Y": 0.01}, "lowest_empty_state_shares": {"O": 0.38, "Si": 0.0, "Hf": 0.44, "Zr": 0.17, "Y": 0.01}, "threshold_shift_V": -0.126, "largest_force_left_eV_per_angstrom": 0.11, "dopants": {"Y": {"effective_coordination_number": 5.27, "oxygen_bond_angstrom": 2.267, "share_of_its_oxygens_on_Si": 0.52, "share_of_its_oxygens_on_Hf": 0.57}, "Zr": {"effective_coordination_number": 5.34, "oxygen_bond_angstrom": 2.096, "share_of_its_oxygens_on_Si": 0.45, "share_of_its_oxygens_on_Hf": 0.5}}, "Si_O_Si_bridges": 40, "oxygens_on_one_Si": 16, "O_O_bonds": 0}, "structure_from_the_learned_potentials": {"cell_angstrom": [10.5, 10.5, 30.0], "elements": "O O Si O Si Si Si O O O O Si O O O O O O O Si O Si O Si O Si Si O O Si O Si O O O O O Si O O Si O Si Si O O Si O O O O Si Si O O O Si O Si O O O O O O O O Si O Si Si O O O O O Hf O O Hf Hf Hf O O Hf O O O O O Hf O O Hf Hf Hf Hf O O O O O Hf O Hf O O O Hf O O O O O O O Hf Hf Hf Hf Hf O Hf Hf O O O O O O Hf O O Hf O O O Hf O O Hf O O O O O Zr Y Y O O Zr O O O O O O O O Zr O Zr Y O Y", "tags": "1010111001001001011010101001001001000011101110100000010011100111011000101121211111112112222112121211112112212112222211111121211111112111122111111111111111111111111111", "positions_angstrom": [[3.501, 1.028, 10.039], [4.858, 1.587, 7.832], [4.786, 6.584, 9.714], [4.294, 5.002, 6.91], [0.99, 2.778, 11.526], [2.661, 0.219, 11.17], [8.358, 10.201, 16.351], [9.667, 4.363, 6.314], [8.791, 8.791, 8.458], [1.377, 1.192, 11.469], [9.619, 6.216, 7.978], [8.195, 3.984, 6.935], [2.116, 6.192, 11.939], [8.882, 0.385, 5.363], [7.023, 5.058, 6.579], [10.241, 3.146, 10.548], [2.601, 3.229, 6.098], [2.06, 9.239, 11.065], [7.682, 2.682, 10.748], [2.325, 1.642, 6.199], [1.963, 4.838, 15.593], [7.65, 1.052, 6.209], [7.678, 8.935, 15.58], [9.894, 7.629, 8.714], [5.309, 6.81, 16.128], [5.708, 5.776, 7.167], [1.197, 8.036, 6.438], [2.469, 7.991, 13.997], [0.794, 8.129, 8.036], [0.125, 5.529, 6.884], [5.346, 7.642, 10.782], [8.999, 10.402, 8.463], [2.305, 1.253, 7.802], [3.582, 4.301, 13.255], [0.942, 1.291, 5.456], [7.701, 0.554, 7.761], [5.988, 5.991, 8.754], [3.509, 1.893, 8.709], [6.418, 0.439, 11.264], [5.807, 8.906, 12.904], [3.072, 4.925, 11.774], [0.524, 9.231, 5.586], [6.248, 7.539, 12.102], [5.449, 10.472, 12.465], [0.802, 2.926, 13.163], [8.339, 3.732, 8.532], [1.048, 5.79, 16.547], [3.242, 3.494, 8.718], [4.696, 9.592, 7.275], [5.389, 7.23, 6.505], [7.774, 2.646, 6.156], [4.857, 0.524, 6.574], [4.173, 8.086, 7.183], [8.682, 5.192, 10.861], [3.883, 7.493, 8.676], [3.593, 0.827, 5.59], [8.75, 3.728, 10.132], [7.775, 7.559, 11.61], [9.107, 6.654, 11.459], [1.544, 5.079, 7.544], [6.196, 0.616, 5.675], [8.671, 1.009, 12.531], [4.171, 5.378, 10.627], [10.068, 7.384, 10.322], [0.556, 6.672, 5.817], [8.89, 0.415, 9.995], [2.245, 3.684, 11.121], [10.387, 0.167, 5.943], [2.803, 8.039, 6.322], [2.924, 4.26, 7.314], [7.928, 1.112, 11.137], [10.269, 0.291, 7.553], [7.483, 5.542, 15.936], [8.528, 1.049, 21.762], [6.121, 4.581, 22.813], [4.081, 2.47, 15.527], [1.846, 6.327, 23.79], [5.027, 6.353, 21.369], [3.854, 10.213, 18.562], [1.732, 6.148, 19.903], [6.535, 6.365, 17.799], [6.331, 3.362, 18.975], [10.395, 9.359, 19.674], [8.538, 8.067, 21.825], [9.531, 1.079, 23.568], [7.94, 4.591, 18.28], [2.178, 2.381, 17.824], [6.119, 1.081, 22.82], [8.317, 2.828, 23.915], [3.175, 8.079, 23.752], [7.009, 6.333, 22.195], [10.025, 5.194, 16.546], [0.722, 7.327, 15.984], [1.846, 9.825, 23.794], [4.023, 8.071, 21.87], [7.009, 2.83, 22.196], [0.385, 1.47, 17.236], [8.315, 6.323, 23.91], [7.951, 3.028, 20.287], [1.772, 5.982, 17.954], [2.839, 1.088, 20.257], [0.456, 9.543, 13.699], [9.533, 4.579, 23.555], [0.325, 1.38, 19.435], [8.633, 1.037, 19.609], [3.171, 1.077, 23.741], [0.094, 2.821, 22.852], [9.999, 10.242, 16.135], [7.009, 9.831, 22.198], [8.524, 4.715, 21.863], [2.584, 6.3, 21.917], [8.314, 9.825, 23.921], [0.093, 6.326, 22.854], [0.093, 9.825, 22.863], [6.118, 8.081, 22.822], [0.806, 4.574, 24.628], [4.092, 4.607, 21.885], [4.043, 1.049, 21.906], [8.837, 8.13, 19.635], [9.073, 4.91, 19.926], [6.092, 1.827, 15.379], [8.007, 1.074, 15.547], [9.531, 8.079, 23.564], [1.872, 9.88, 19.583], [3.173, 4.581, 23.74], [2.629, 8.028, 20.029], [3.028, 4.533, 20.061], [2.672, 9.815, 21.95], [7.556, 9.725, 20.225], [7.047, 3.408, 14.644], [3.41, 0.761, 16.866], [5.08, 9.822, 21.117], [0.806, 1.079, 24.637], [1.9, 2.819, 19.834], [9.059, 2.204, 17.898], [7.562, 6.379, 20.162], [2.694, 2.843, 21.948], [1.845, 2.826, 23.788], [0.805, 8.073, 24.635], [5.352, 5.021, 18.655], [5.826, 10.008, 18.79], [8.494, 7.351, 17.788], [0.454, 4.209, 20.002], [5.188, 2.915, 21.072], [10.243, 6.624, 19.952], [3.851, 0.147, 12.294], [1.528, 9.15, 15.342], [5.388, 8.785, 15.245], [5.542, 5.097, 14.734], [6.503, 1.335, 19.317], [1.736, 1.201, 15.412], [8.463, 3.652, 16.378], [3.457, 9.681, 15.661], [5.987, 6.408, 13.192], [5.953, 8.1, 18.512], [8.067, 10.18, 17.947], [6.46, 2.928, 17.074], [1.611, 10.218, 17.543], [10.223, 2.708, 15.694], [5.718, 0.584, 13.912], [1.308, 7.931, 12.434], [5.536, 0.246, 16.743], [2.282, 3.17, 14.658], [10.052, 1.081, 14.051], [9.949, 6.829, 12.828], [8.992, 7.062, 15.681]]}, "structure_after_r2SCAN": {"cell_angstrom": [10.5, 10.5, 30.0], "elements": "O O Si O Si Si Si O O O O Si O O O O O O O Si O Si O Si O Si Si O O Si O Si O O O O O Si O O Si O Si Si O O Si O O O O Si Si O O O Si O Si O O O O O O O O Si O Si Si O O O O O Hf O O Hf Hf Hf O O Hf O O O O O Hf O O Hf Hf Hf Hf O O O O O Hf O Hf O O O Hf O O O O O O O Hf Hf Hf Hf Hf O Hf Hf O O O O O O Hf O O Hf O O O Hf O O Hf O O O O O Zr Y Y O O Zr O O O O O O O O Zr O Zr Y O Y", "tags": "1010111001001001011010101001001001000011101110100000010011100111011000101121211111112112222112121211112112212112222211111121211111112111122111111111111111111111111111", "positions_angstrom": [[3.537, 1.112, 10.075], [4.858, 1.587, 7.832], [4.84, 6.671, 9.703], [4.294, 5.002, 6.91], [1.024, 2.985, 11.451], [2.688, 0.357, 11.216], [8.538, 10.558, 16.173], [9.667, 4.363, 6.314], [8.791, 8.791, 8.458], [1.465, 1.405, 11.556], [9.619, 6.216, 7.978], [8.195, 3.984, 6.935], [2.126, 6.408, 11.888], [8.882, 0.385, 5.363], [7.023, 5.058, 6.579], [10.238, 3.198, 10.484], [2.601, 3.229, 6.098], [2.009, 9.427, 11.007], [7.677, 2.726, 10.747], [2.325, 1.642, 6.199], [2.092, 5.298, 15.398], [7.65, 1.052, 6.209], [7.872, 9.308, 15.38], [9.894, 7.629, 8.714], [5.395, 7.064, 15.892], [5.708, 5.776, 7.167], [1.197, 8.036, 6.438], [2.532, 8.335, 13.874], [0.794, 8.129, 8.036], [0.125, 5.529, 6.884], [5.427, 7.804, 10.68], [8.999, 10.402, 8.463], [2.305, 1.253, 7.802], [3.541, 4.475, 13.142], [0.942, 1.291, 5.456], [7.701, 0.554, 7.761], [5.988, 5.991, 8.754], [3.509, 1.893, 8.709], [6.426, 0.458, 11.244], [5.832, 8.954, 12.939], [3.052, 5.122, 11.695], [0.524, 9.231, 5.586], [6.261, 7.637, 12.043], [5.483, 10.513, 12.479], [0.806, 3.256, 13.053], [8.339, 3.732, 8.532], [1.146, 6.224, 16.334], [3.242, 3.494, 8.718], [4.696, 9.592, 7.275], [5.389, 7.23, 6.505], [7.774, 2.646, 6.156], [4.857, 0.524, 6.574], [4.173, 8.086, 7.183], [8.689, 5.244, 10.891], [3.883, 7.493, 8.676], [3.593, 0.827, 5.59], [8.736, 3.781, 10.13], [7.818, 7.678, 11.622], [9.113, 6.719, 11.477], [1.544, 5.079, 7.544], [6.196, 0.616, 5.675], [8.664, 1.061, 12.502], [4.206, 5.505, 10.616], [10.082, 7.409, 10.326], [0.556, 6.672, 5.817], [8.898, 0.442, 9.985], [2.202, 3.938, 10.977], [10.387, 0.167, 5.943], [2.803, 8.039, 6.322], [2.924, 4.26, 7.314], [7.924, 1.149, 11.109], [10.269, 0.291, 7.553], [7.599, 5.937, 15.681], [8.63, 1.587, 21.498], [6.224, 5.206, 22.554], [4.208, 2.851, 15.309], [1.949, 6.953, 23.53], [5.132, 6.992, 21.11], [3.942, 10.733, 18.42], [1.814, 6.754, 19.677], [6.703, 6.822, 17.514], [6.516, 3.837, 18.704], [10.33, 10.155, 19.485], [8.66, 8.649, 21.568], [9.634, 1.704, 23.308], [8.102, 5.049, 18.02], [2.284, 2.936, 17.514], [6.222, 1.706, 22.561], [8.42, 3.454, 23.655], [3.279, 8.704, 23.492], [7.112, 6.958, 21.935], [10.14, 5.599, 16.29], [0.786, 7.752, 15.796], [1.95, 10.45, 23.534], [4.119, 8.686, 21.634], [7.113, 3.455, 21.936], [0.511, 1.932, 17.04], [8.418, 6.948, 23.651], [8.072, 3.628, 20.089], [1.85, 6.447, 17.748], [3.012, 1.765, 19.975], [0.463, 9.789, 13.584], [9.636, 5.204, 23.295], [0.504, 2.015, 19.246], [8.854, 1.45, 19.382], [3.275, 1.702, 23.481], [0.198, 3.446, 22.592], [10.166, 10.654, 15.971], [7.113, 10.456, 21.939], [8.636, 5.375, 21.601], [2.702, 6.919, 21.67], [8.418, 10.45, 23.661], [0.197, 6.952, 22.595], [0.196, 10.45, 22.604], [6.222, 8.706, 22.562], [0.91, 5.199, 24.368], [4.2, 5.228, 21.624], [4.166, 1.706, 21.655], [8.915, 8.701, 19.294], [9.182, 5.515, 19.663], [6.237, 2.174, 15.149], [8.136, 1.435, 15.405], [9.635, 8.704, 23.304], [1.958, 10.542, 19.453], [3.277, 5.206, 23.48], [2.652, 8.647, 19.801], [3.158, 5.161, 19.808], [2.75, 10.457, 21.674], [7.563, 10.169, 19.987], [7.242, 3.723, 14.408], [3.528, 1.2, 16.661], [5.164, 10.43, 20.878], [0.909, 1.704, 24.377], [2.038, 3.462, 19.53], [9.166, 2.62, 17.687], [7.637, 6.998, 19.853], [2.796, 3.473, 21.699], [1.948, 3.451, 23.528], [0.908, 8.698, 24.376], [5.547, 5.512, 18.457], [5.914, 10.526, 18.613], [8.642, 7.763, 17.515], [0.565, 4.838, 19.815], [5.293, 3.496, 20.834], [10.345, 7.266, 19.685], [3.883, 0.203, 12.319], [1.639, 9.545, 15.198], [5.548, 9.16, 15.431], [5.574, 5.315, 14.635], [6.702, 1.822, 19.077], [1.86, 1.516, 15.207], [8.591, 4.068, 16.121], [3.568, 10.02, 15.61], [5.956, 6.354, 12.91], [6.05, 8.727, 17.783], [8.242, 10.544, 17.768], [6.574, 3.415, 16.786], [1.716, 10.731, 17.426], [10.396, 3.112, 15.483], [5.804, 0.713, 13.881], [1.307, 8.14, 12.392], [5.636, 0.776, 16.628], [2.292, 3.538, 14.561], [10.152, 1.37, 13.871], [9.936, 6.952, 12.87], [9.119, 7.427, 15.277]]}, "run_times": ["melt and quench of 2 cells with the learned potential PET-MAD, 64 runs (166 atoms): 2,063 to 6,118 s each on 4 vCPUs (AMD EPYC, Intel Xeon).", "r²SCAN relaxation, 128 runs (166 atoms): 125 to 1,102 s each on 16 vCPUs (AMD EPYC, Intel Xeon).", "HSE06 single point, 4 runs (166 atoms): 423 to 1,475 s each on 16 vCPUs (AMD EPYC, Intel Xeon)."]}